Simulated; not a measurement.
{"formula": "MgRhGe", "space_group": "P4/nmm", "property": "plasma frequency and Fermi velocity", "method": {"name": "r²SCAN", "program": "The DFT code and BoltzTraP2 26.3.1", "known_error": "In our tests on 28 metals, its plasma frequencies missed the measured ones by 13% in the median and were mostly too high, most of all in the magnets Fe and FeSn, at 1.7 and 2.6 times the measured."}, "notes": ["BoltzTraP2 interpolated the bands from 486 irreducible k-points. The sums over the Fermi surface are at 300 K, without spin–orbit coupling. The plasma frequency is Drude's, unscreened. All electrons are taken to have one mean free path λ, which isn't calculated. Correlations that make electrons heavier are left out."], "caution": "The crystal's structure or ground state is in some doubt; see the notes after the results.", "structure": {"origin_choice": 2, "cell": {"a": 4.057, "c": 6.173}, "sites": [["Mg", "2c", 0.25, 0.25, 0.3144], ["Rh", "2a", 0.75, 0.25, 0], ["Ge", "2c", 0.25, 0.25, 0.7608]], "relaxed_in": "r²SCAN", "starting_structure": "a calculated one from the Open Quantum Materials Database"}, "values": {"plasma_frequency_eV": 4.66, "rms_fermi_velocity_1e5_m_per_s": 5.97, "resistivity_times_mean_free_path_1e-16_ohm_m2": 14.1, "lowest_plasma_frequency_eV": 4.64, "highest_plasma_frequency_eV": 4.67, "resistivity_times_mean_free_path_along_best_axis_1e-16_ohm_m2": 14.0, "resistivity_times_mean_free_path_along_worst_axis_1e-16_ohm_m2": 14.2}, "ground_state": {"method": "r²SCAN", "program": "dft", "energy_above_hull_meV_per_atom": 32, "magnetic_order": "none"}, "notes_on_the_results": {"notes": ["The plasma frequency is 4.67 eV in the ab plane and 4.64 along c, with a root mean square of 4.66. On their own k-mesh, these sums have 0.40 states per eV and atom at the Fermi level.", "The resistivity times λ is 14.2 × 10⁻¹⁶ Ω m² in the ab plane and 14.0 along c, with a harmonic mean of 14.1.", "The remaining notes are on the crystal's structure and ground state.", "The crystal lies 32 meV per atom above another structure of this formula, one from Alexandria in space group Pnma."]}, "run_times": {"this_property": ["r²SCAN single point with band energies, 4 runs (6 atoms, 490 k-points): from 11 s (bands at 84 k-points) to 32 s (bands at 320 k-points) on 4 vCPUs (Intel Xeon), summing to 73 s.", "r²SCAN single point with band energies (6 atoms, 490 k-points, bands at 486 k-points): 11 s on 16 vCPUs (Intel Xeon).", "BoltzTraP2, band interpolation and Boltzmann transport, 3 runs (6 atoms, 4 bands): from 5 s (84 irreducible k-points) to 8 s (196 irreducible k-points) on 4 vCPUs (AMD EPYC), summing to 20 s.", "Together these used 9.1 vCPU-minutes."]}}